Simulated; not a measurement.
{"formula": "LaNbSi", "space_group": "I4/mmm", "property": "magnetic ground state among collinear orders", "method": {"name": "r²SCAN", "program": "dft", "known_error": "On metals with no moment on V to Ni or in an f shell in our tests, it told rightly whether a magnet has a net moment or is an antiferromagnet in 4 of 7, gave moments to 7 of 18 that have no magnetic order, and made weak magnets' moments several times too large. Its competing phases and elements may have used any of our builds. Put on one zero, their energies agreed within 0.13 meV per atom in nine of ten, but about one magnetic run in fifty ended in another state."}, "notes": ["The moments are spins alone, and a site's is that within a sphere whose radius is about 0.4 of its atom's shortest bond."], "caution": "Some of these results are doubtful; see the notes after them.", "structure": {"cell": {"a": 4.054, "c": 16.979}, "sites": [["La", "4e", 0, 0, 0.1745], ["Nb", "4c", 0, 0.5, 0], ["Si", "4e", 0, 0, 0.3912]], "relaxed_in": "r²SCAN", "starting_structure": "a calculated one from the Alexandria database"}, "values": {"magnetic_order": "antiferromagnetic", "kind_of_order_is_decided_in_this_method": true, "net_moment_μB_per_formula_unit": 0.0, "site_moments_μB": {"La": [0.08, -0.08]}, "list_of_orders": [{"order": "the ground state's order (spins opposed in half of the La–La pairs at 3.85 Å and all at 5.93 Å)", "energy_meV_per_magnetic_atom": -14.0}, {"order": "spins opposed in half of the La–La pairs at 3.85 Å and none at 5.93 Å", "energy_meV_per_magnetic_atom": -12.5}, {"order": "spins opposed in none of the La–La pairs at 3.85 Å and all at 5.93 Å", "energy_meV_per_magnetic_atom": -4.9}, {"order": "parallel spins", "energy_meV_per_magnetic_atom": 0}]}, "ground_state": {"method": "r²SCAN", "program": "dft", "energy_above_hull_meV_per_atom": 67}, "notes_on_the_results": {"notes": ["By their coarse meshes of k-points, the list's energies can be several meV off.", "Another structure of this formula, one from Alexandria in space group P4/nmm, lies 42 meV per atom below the crystal.", "Spins are opposed in half of the La–La pairs at 3.84 Å and in half at 4.05 Å. The spins form (101) layers 1.4 to 2.6 Å apart, two up and two down. Only some starts reach its moments, and DFT often gives such a metal moments that the real one lacks, so this one's may not be real.", "This is the lowest state found from nine collinear starts. The list's distances and energies, per La, are from rougher runs with fewer k-points, on the structure relaxed from parallel spins. With the two compared states relaxed and with the full k-points, this state lies 14.5 meV per La below parallel spins. The list leaves out the state without moments, which lies at +11.4.", "In its magnetic order, a distortion strains the crystal by up to 0.5%, which is averaged out in the structure that is given."]}}